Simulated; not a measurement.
{"formula": "LaNi2Sb2", "space_group": "C2/m", "property": "electric field gradients and quadrupole couplings", "method": {"name": "r²SCAN", "program": "our DFT code", "known_error": "In our tests on 74 crystals, 83 quadrupole couplings of various elements lay typically 10% from the measured ones, and within 25% four times in five, though small ones can be far off."}, "notes": ["The gradients are for atoms at rest. Vzz is the tensor's principal value of largest size. A coupling is the size of eQVzz/h, for the isotope's tabulated quadrupole moment Q (Stone, IAEA, INDC(NDS)-0833, 2021).", "Spin–orbit coupling is left out, which can move the gradients at and beside Sb. In our tests it moved some heavy elements' by next to nothing, and Bi's in Bi₂Se₃ by over half.", "The gradient at Ni is less sure than the known error says. In our repeats of gradients over 0.3 × 10²¹ V/m² that passed our other checks, our DFT code's and VASP's sizes differed by over a quarter at 17 of 48 sites of Ni and 12 of 44 of Ir, against 4% of all others."], "caution": "Some of these results are doubtful; see the notes after them.", "structure": {"cell": {"a": 6.208, "b": 6.331, "c": 5.982, "beta": 118.88}, "sites": [["La", "2a", 0, 0, 0], ["Ni", "4h", 0, 0.2092, 0.5], ["Sb", "4i", 0.3888, 0, 0.7162]], "relaxed_in": "r²SCAN", "starting_structure": "a calculated one from the Alexandria database"}, "values": {"sites": {"La": {"Vzz_1e21_V_per_m2": -5.07, "asymmetry": 0.17, "isotope": "139La", "quadrupole_coupling_size_MHz": 25.2, "highest_NQR_line_MHz": 5.39}, "Ni": {"Vzz_1e21_V_per_m2": 1.56, "asymmetry": 0.82, "isotope": "61Ni", "quadrupole_coupling_size_MHz": 6.12, "highest_NQR_line_MHz": 3.39}, "Sb": {"Vzz_1e21_V_per_m2": 24.0, "asymmetry": 0.05, "Vzz_axis": "at 75° to its shortest bond (to Ni)", "isotope": "121Sb", "quadrupole_coupling_size_MHz": 316, "highest_NQR_line_MHz": 94.6}}}, "ground_state": {"method": "r²SCAN", "program": "our DFT code", "energy_above_hull_meV_per_atom": 31, "magnetic_order": "none"}, "notes_on_the_results": {"notes": ["By Löwdin's projections, Sb's p orbital along the axis of Vzz holds 1.06 electrons, and the two across it 1.29 each on average. These counts move charge from anions to cations, so they compare only between sites with like neighbours, and to about 0.03 electron. In our tests such counts followed large changes of a gradient, but not always those of about 10%.", "At La and Ni, a coarser mesh of k-points may change the gradient by up to a quarter, or by 0.04 × 10²¹ V/m² where it is small.", "Where the asymmetry is near 1, Vzz's sign and axis say little.", "The remaining notes are on the crystal's structure and ground state.", "The crystal lies 31 meV per atom above another structure of this formula, one built by analogy with a form of PrNi₂Sb₂, in space group P4/nmm."]}, "run_times": {"this_property": ["Our DFT code, r²SCAN single point with electric field gradients, 2 runs (5 atoms): 30 s (1,800 k-points) and 48 s (4,096 k-points) on 16 vCPUs (Intel Xeon).", "Our DFT code, r²SCAN single point (5 atoms, 896 k-points): 39 s on 4 vCPUs (Intel Xeon).", "Together these used 23 vCPU-minutes."]}}